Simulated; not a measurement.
{"film": "amorphous In–Ga–Zn oxide (In:Ga:Zn = 10:1:1)", "defect": "one H in an oxygen vacancy", "series": "Single H atoms in oxygen vacancies in amorphous In–Ga–Zn oxide (In:Ga:Zn = 10:1:1), from site to site", "method": "Plane-wave PAW DFT in our DFT code, at the one k-point (¼, ¼, ¼) and at the film's own fixed lattice. r²SCAN found the structures, with the middle of a smooth cutoff at 330 eV in the searches and then at 540 eV. HSE06, DD-PBE0 and HISS are single points at those structures, at 510 eV. DD-PBE0 has 1/ε∞ = 0.25 of exact exchange, by the film's calculated ε∞, and HISS is a double range-separated hybrid. An even number of electrons was relaxed without spin, and then tested for a lower magnetic state in r²SCAN, but in the hybrids only at saddles with a narrow gap. \"HSE06, relaxed\" is no single point, but has each structure converged again in HSE06. At each charge DFT relaxed starting structures about the site, and for a full shell that stayed there a learned potential proposed more. The lowest form at the site was taken, which needn't be the lowest in the cell. Where hops were searched, it then settled, step by step, into any lower minimum that it reaches with its electrons kept, either over less than 0.2 eV or, if that minimum is no hop away, by a way no higher than its lowest hop. Values are for the settled form unless they say otherwise. Only forms with the H on metal were searched, and a hydroxyl beside trapped electrons may lie lower. Further electrons count as the defect's if a metal within 4.2 Å of the H has a good share of them, so their trap may be a new bond beside it. Some starts at −1 moved metals or an O by 1 to 3 Å to make room for one, and how fast such a form arises is unknown. The learned potential followed up only the first round of those starts, and only where that gave a new or lower form. A formation energy has the Fermi level at the conduction edge, counts O from ½O₂ and H from ½H₂ at rest, and has Kumagai and Oba's correction for a charge's images. A level (q/q′) is the Fermi level at which those charges tie. Levels are counted from the same method's conduction edge in the perfect cell, with its atoms at rest, so a negative one is in the gap and a positive one in the band. That edge is at Γ, from a 2×2×2 mesh. Electrons that spread over more than a quarter of the atoms are the band's, and give no value. Atoms' shares and charges, lengths and harmonic wavenumbers are r²SCAN's. A free energy adds the ideal gas and three modes for each atom that comes or goes, and no other change in the film's vibrations or edges. To see whether the glass itself had relaxed, each full shell's form was undone, with any missing O put back in the best of up to 25 holes. A form one hop away wasn't, and may include such a gain. It's the end of one of the lowest few hops, and others may end lower. In, Ga and Zn count as bonded to O within 2.65, 2.35 and 2.5 Å, and to H within 2.45, 2.2 and 2.25. A bond to O is broken or made if it passes that by 0.15 Å on both sides. Coordinates are in Å from the O, the vacant site, the H or the middle of two H.", "film's_making": "The film is modelled by 7 cubic, periodic and stoichiometric cells of 177 atoms, with no surface and no hydrogen of their own. A learned potential cooled each from a melt, at 30 K/ps from 1,900 to 700 K, at no pressure. Most compositions were cooled more slowly, but those like this one then tend to crystallise. 1 more of this film's cells was dropped for beginning to crystallise. r²SCAN relaxed the cells to zero pressure, though a cube keeps a shear stress of about 1 GPa, and aged them: it put a vacancy (neutral, and +2) or a proton at each O, or a hydride beside each metal atom, relaxed, undid that and relaxed again, and kept any form that was over 0.04 eV lower with no O–O or metal–metal bond. A wider search can still find lower ones. A sputtered or ALD film isn't made so, and its structure may differ.", "known_errors": "At 34 sites r²SCAN's search was repeated with twice the effort and another seed. Of their 60 forms, 49 kept their energy within 0.05 eV. Seven came out lower, by up to 0.4 eV (about 30% of r²SCAN's gap), and four higher, by up to 0.75. Forms in five compositions were relaxed again in cells eight times as large, in r²SCAN at the lower cutoff and with no new search. Some bare vacancies then gave their electrons to the band, and fell by 0.4 to 1.5 eV (30% of r²SCAN's gap or more), so the small cell can hold forms that a film wouldn't. They were all three neutral ones whose filled level lay within 0.3 eV of the conduction edge, three of 13 from there to 0.7, and seven of nine at +1 within 0.6, but none of 13 deeper forms. With electrons kept at the defect, 39 levels moved by 0.05 eV (root mean square; 4% of that gap), and 81 formation energies by 0.06, but 20 others, in which more than five atoms move over 0.5 Å, by 0.18 (15%). At the same structures, 16 r²SCAN levels differed in VASP by 0.04 eV, and 40 formation energies by 0.07 (root mean squares; 3 and 5% of the gap). From each method's conduction edge, 29 levels lay on average 0.57 eV higher in r²SCAN than in the RPA with G₀W₀'s edge, and 0.40 higher in HSE06 (19 and 14% of G₀W₀'s gap). DD-PBE0's and HISS's differed from the RPA's by 2 and 5% of it (root mean squares), though their gaps are 17% wider. Those tests were made before starts that rearrange the film were added at −1. With about twice the starts, that form's energy then stayed within 0.05 eV at 11 of 16 sites, fell at two, by up to 0.7 eV (about half of r²SCAN's gap), and rose at three, by up to 0.5. In cells eight times as large, 20 forms with two electrons trapped beside one H were relaxed again too. Five of the nine whose filled level lay over r²SCAN's conduction edge or within 0.3 eV of it gave them to the band, but none of 11 deeper ones. With their electrons kept, their levels moved by 0.05 eV (root mean square; 3% of r²SCAN's gap). ", "lab_check": "We found no measured thermodynamic level or formation energy of this defect in an amorphous film, so those and their trends with composition are unchecked. In crystalline ZnO, r²SCAN makes H on an O site a shallow donor, as is observed. Five of hydrogen's harmonic wavenumbers in crystalline ZnO and In₂O₃ were 5.3% from measured ones in r²SCAN (root mean square, with the stretches' anharmonicity taken out), which just misses our bar of 5%. This defect's two were 8% low and 5% high. HSE06's gap of amorphous InGaZnO₄ is 21% under measured ones, and DD-PBE0's and HISS's are 8 to 9% over.", "cell": {"atoms": "In60 Ga6 Zn6 O105", "side_Å": 13.35, "film's_density_g/cm³": 6.57}, "site": "cell 5, site 176 (In2Ga), an O that was chosen at random, apart from its cell's others", "that_O_in_the_perfect_film": {"its_metals_(and_how_many_O_each_has)": "Ga at 1.84 Å (4 O), In at 2.04 Å (5 O), In at 2.14 Å (6 O)", "Bader_charge_e": -1.32, "electron's_potential_energy_over_the_mean_at_O_eV": -0.19, "atoms_within_3.5_Å_xyz": "O 0.00 0.00 0.00; Ga 1.10 -0.52 -1.38; In -1.92 -0.39 0.59; In 1.32 1.23 1.16; O 2.56 0.15 -0.47; O -1.20 -2.21 1.48; O 0.70 -0.04 2.86; O 0.64 0.49 -2.90; O -2.70 1.45 -0.10; O -0.33 2.49 1.82; In 0.78 -2.06 2.20; O 0.83 -2.20 -2.11; In -1.52 3.11 0.09; O 2.50 -2.28 0.84"}, "cell's_gap_eV": {"r²SCAN": 0.99, "HSE06": 2.01, "DD-PBE0": 2.7, "HISS": 2.91, "HSE06, relaxed": 2.12}, "calculated_static_permittivity_in_the_correction": 14.6, "charges": [{"charge": "+1", "starting_structures": "25", "hydrogen_is": "H on metal", "hydrogen": [{"nearest_O_Å": 2.585, "its_metals": "In at 1.76 Å (4 O), In at 2.23 Å (5 O)", "Bader_charge_e": -0.39}], "from_the_chosen_site_Å": 0.38, "film's_change": {"furthest_move": "O by 1.09 Å", "move_over_0.5_Å": "1 O, 1 Ga and 1 In", "bonds_broken": "2 In–O", "bonds_made": "1 In–O and 1 Ga–O"}, "atoms_within_3.5_Å_xyz": "H 0.00 0.00 0.00; In -1.50 -0.62 0.69; In 1.50 0.98 1.32; O 2.58 -0.13 -0.16; O -0.14 2.19 1.94; Ga 2.13 -0.72 -1.88; O 0.83 0.25 -2.80; O -2.66 1.27 0.31; O -0.89 -2.46 1.57; O 0.88 -0.34 2.92; In -1.36 2.90 0.21; O 1.29 -2.39 -2.01; O 0.01 3.20 -1.30; O -2.34 -0.29 2.55; O -3.21 -1.33 -0.35", "H's_wavenumbers_cm⁻¹": [1663, 614, 574], "formation_energy_eV": {"r²SCAN": 2.81, "HSE06": 2.75, "DD-PBE0": 3.06, "HISS": 3.36, "HSE06, relaxed": 2.8}, "of_which_the_images'_correction_in_r²SCAN_eV": 0.08, "a_lower_form_one_hop_away": {"hop": "from H on metal to a hydroxyl", "barrier_in_r²SCAN_eV": 0.75, "formation_energy_eV": {"r²SCAN": 1.89, "HSE06": 1.79, "DD-PBE0": 2.11, "HISS": 2.54, "HSE06, relaxed": 1.85}}, "to_add_for_a_free_energy_eV": {"for its O, against 0.2 bar of O₂": {"100 °C": -0.39}, "for its H, against 0.05 bar of H₂": {"100 °C": 0.29}, "note": "Those two gases can't be in equilibrium together. In H₂, water sets a far lower potential for O, which wasn't calculated."}}, {"charge": "0", "starting_structures": "3, of which 3 gave electrons to the conduction band", "no_form": "r²SCAN found none here, and the hybrids weren't tried."}, {"charge": "−1", "starting_structures": "56, of which 49 gave electrons to the conduction band, 2 trapped their charge elsewhere in the film and 1 went to another place or bonding", "hydrogen_is": "H on metal", "hydrogen": [{"nearest_O_Å": 2.542, "its_metals": "In at 1.86 Å (3 O), In at 2.07 Å (5 O)", "Bader_charge_e": -0.47}], "trapped_electrons": {"of_the_highest_filled_level": "In with 3 O has 17% (and gains 0.78 e), Ga with 3 O has 14% (and gains 0.50 e), In with 5 O has 5% (and gains 0.16 e)", "closest_of_those_metals": "In–Ga at 2.76 Å, against 3.60 in the perfect film"}, "from_the_chosen_site_Å": 2.53, "film's_change": {"furthest_move": "O by 0.96 Å", "move_over_0.5_Å": "2 O and 2 In", "bonds_broken": "2 In–O and 2 Zn–O", "bonds_made": "2 In–O"}, "atoms_within_3.5_Å_xyz": "H 0.00 0.00 0.00; In 0.73 0.46 1.65; In -1.52 1.36 -0.39; Zn -1.81 -1.52 -0.81; O -2.47 -0.32 0.52; O -1.46 -0.04 -2.20; O -0.69 2.25 1.40; O -0.55 -2.80 -0.02; Ga 2.97 0.30 0.05; O 0.94 -1.45 2.70; O -0.65 2.68 -1.69; O 2.84 -1.38 -0.78; O 2.60 1.30 -1.51; In 2.15 -0.43 -2.68", "H's_wavenumbers_cm⁻¹": [1373, 920, 613], "trapped_electrons'_Kohn–Sham_level_eV": {"r²SCAN": -0.47, "HSE06": -1.04, "DD-PBE0": -1.71, "HISS": -1.64, "HSE06, relaxed": -1.08}, "formation_energy_eV": {"r²SCAN": 5.15, "HSE06": 4.72, "DD-PBE0": 4.42, "HISS": 4.65, "HSE06, relaxed": 4.67}, "of_which_the_images'_correction_in_r²SCAN_eV": 0.06, "to_add_for_a_free_energy_eV": {"for its O, against 0.2 bar of O₂": {"100 °C": -0.39}, "for its H, against 0.05 bar of H₂": {"100 °C": 0.3}, "note": "Those two gases can't be in equilibrium together. In H₂, water sets a far lower potential for O, which wasn't calculated."}}], "level_(+1/−1)_from_the_conduction_edge_eV": {"r²SCAN": 1.17, "HSE06": 0.98, "DD-PBE0": 0.68, "HISS": 0.64, "HSE06, relaxed": 0.93}, "that_level_with_the_lower_forms_one_hop_away_eV": {"r²SCAN": 1.63, "HSE06": 1.46, "DD-PBE0": 1.16, "HISS": 1.06, "HSE06, relaxed": 1.41}, "stable_charge_at_the_conduction_edge,_before_any_hop": {"r²SCAN": "+1", "HSE06": "+1", "DD-PBE0": "+1", "HISS": "+1", "HSE06, relaxed": "+1"}, "those_methods_agree_on_it": true, "formation_energy_of_this_site's_vacancy_with_no_H,_before_any_settling_elsewhere,_by_charge_eV": {"+2": {"r²SCAN": 2.85, "HSE06": 2.9, "DD-PBE0": 3.52, "HISS": 3.98, "HSE06, relaxed": 2.96}, "0": {"r²SCAN": 3.25, "HSE06": 3.02, "DD-PBE0": 3.03, "HISS": 3.4, "HSE06, relaxed": 3.03}}, "energy_of_filling_it_from_H₂,_for_each_H,_with_electrons_at_the_conduction_edge_eV": {"from charge 0 to +1": {"r²SCAN": -0.44, "HSE06": -0.26, "DD-PBE0": 0.03, "HISS": -0.03, "HSE06, relaxed": -0.23}, "from charge +2 to +1": {"r²SCAN": -0.04, "HSE06": -0.14, "DD-PBE0": -0.46, "HISS": -0.61, "HSE06, relaxed": -0.16}}, "notes": ["At charge −1, a start whose charge was trapped further off, and so doesn't count as this defect's, lay 1.3 eV lower in the search."], "note_on_the_runs": "A run of rough relaxations has up to four, with the time of all and the steps of the longest.", "run_times": ["rough r²SCAN relaxations of a search, in our DFT code, 12 runs (177 atoms): 34 to 326 s each on 8 vCPUs (AMD EPYC, Intel Xeon).", "relaxations with a learned potential, and not DFT (177 atoms): 19 s on one shared H100.", "rough r²SCAN relaxations of a search, in our DFT code, 24 runs (177 atoms): 146 to 1,534 s each on 4 vCPUs (AMD EPYC, Intel Xeon).", "r²SCAN relaxation and single point, in our DFT code, 3 runs (177 atoms): 200 to 720 s each on 8 vCPUs (AMD EPYC, Intel Xeon).", "single points in HSE06, DD-PBE0, HISS, with the search for lower states, in our DFT code, 2 runs (177 atoms): 43 to 44 s each on one H100.", "HSE06 relaxation and single point, in our DFT code, 2 runs (177 atoms): 25 to 26 s each on one H100.", "r²SCAN force constants by finite differences, in our DFT code, 3 runs (177 atoms): 199 to 729 s each on 8 vCPUs (AMD EPYC, Intel Xeon).", "the molecule O₂ in each method, in our DFT code (2 atoms): 82 s on one H200.", "the molecule H₂ in each method, in our DFT code (2 atoms): 65 s on one H200.", "r²SCAN relaxation and single point, in our DFT code (177 atoms): 12 s on one H200.", "single points in HSE06, DD-PBE0, HISS, with the search for lower states, in our DFT code (177 atoms): 42 s on one H200.", "HSE06 relaxation and single point, in our DFT code (177 atoms): 22 s on one H200.", "single points in r²SCAN, HSE06, DD-PBE0, HISS, with the search for lower states, in our DFT code (177 atoms): 136 s on one H200.", "single points in HSE06, with the search for lower states, in our DFT code (177 atoms): 42 s on one H200."]}